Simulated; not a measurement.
{"formula": "NbSbO4", "space_group": "Pnna", "property": "the electronic and static permittivities, Born charges and optical vibrations at Γ", "method": {"name": "the dielectric response, starting from the crystal as relaxed in BLYP", "program": "our DFT code", "run_in": "BLYP", "as_run": ["Our DFT code calculated the response to a field and the vibrations at Γ by perturbation theory in BLYP, for the relaxed crystal."], "by_quantity": ["birefringence: BLYP, of the electrons alone, at long wavelengths; in size", "refractive index: BLYP, of the electrons alone, at long wavelengths"], "in_general": "Perturbation theory gives the electronic permittivity and, except in most magnets, the Born charges. Where it can't take the ground state's functional, another stands in. Harmonic vibrations give the ions' part. Against measurements, r²SCAN's electronic permittivity was typically 5% off (HSE06's 2%), at worst 31% high or 66% low, and the top frequency 3%. Across 120 crystals, r²SCAN's static permittivity was typically 4% off below 20, and 21% above. Our DFT code gives the electrons' response and force constants. A repeat uses VASP. Our own scripts take slopes where runs give only forces or Berry phases, impose symmetry and sum rules, find the modes, and apply Gonze and Lee's formulas."}, "notes": ["Our DFT code calculated the response to a field and the vibrations at Γ by perturbation theory in BLYP, for the relaxed crystal."], "caution": "Some of these results are doubtful; see the notes after them.", "structure": {"cell": {"a": 5.754, "b": 12.125, "c": 5.133}, "sites": [["Nb", "4d", 0.1365, 0.25, 0.25], ["Sb", "4c", 0.25, 0, 0.683], ["O", "8e", 0.0801, 0.0948, 0.4102], ["O", "8e", 0.1575, 0.7026, 0.5043]], "relaxed_in": "BLYP", "starting_structure": "a measured one from the Crystallography Open Database"}, "values": {"electronic_permittivity": 5.58, "static_permittivity": null, "refractive_index": 2.363, "birefringence": 0.052, "lowest_optical_vibration_at_Γ_in_cm⁻¹": 27, "highest_vibration_at_Γ_without_the_longitudinal_shift_in_cm⁻¹": 862, "highest_vibration_at_Γ_with_the_longitudinal_shift_in_cm⁻¹": 862}, "notes_on_the_results": {"notes": ["Electronic permittivity ε∞, with the ions held: 5.74 along a, 5.50 along b and 5.51 along c, with a mean of 5.58. Well below the gap and above the vibrations, the mean gives a refractive index of 2.363, and the birefringence is 0.052.", "Born charges in e, as means over directions: Nb +7.23 (principal values +6.67, +6.91 and +8.10), Sb +4.02 (principal values +3.19, +4.04 and +4.82), O1 −2.73 (principal values −4.35, −2.94 and −0.89), O2 −2.89 (principal values −5.72, −1.78 and −1.18).", "The static permittivity is too unsure to count as a result. It rests on a polar vibration so soft, at 27 cm⁻¹, that a small error in the forces would change it by more than a fifth. As calculated, the static permittivity would be 27.4 along a, 241 along b and 26.6 along c, with a mean of 98.3. The polar vibrations' mean frequency, weighted by what each adds and taken over inverse squares, is only roughly 32 cm⁻¹.", "Optical vibrations at Γ, without the longitudinal shift, run from 27 to 862 cm⁻¹, and number 69. The lowest one's kinetic energy is 73% Sb and 22% O, and the highest one's 96% O. With the field that a long polar wave brings, the polar vibrations reach 772 cm⁻¹ at most, so the highest frequency is still the 862 of one that isn't polar."], "on_the_method": {"caveats": ["The static permittivity is too unsure to count as a result. It rests on a polar vibration so soft, at 27 cm⁻¹, that a small error in the forces would change it by more than a fifth."]}}, "run_times": {"this_calculation": ["Our DFT code, BLYP DFPT Γ-point phonons, permittivity and Born charges with their ground state (24 atoms, 48 k-points, further k-points of its own for the field's response): 3.1 min on 16 vCPUs (Intel Xeon).", "Our DFT code, BLYP DFPT Γ-point phonons with their ground state (24 atoms, 168 k-points): 2.5 min on 16 vCPUs (AMD EPYC).", "Together these used 90 vCPU-minutes."]}}